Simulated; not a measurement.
{"formula": "SrCoNpO5", "space_group": "C2/c", "property": "magnetic ground state among collinear orders", "method": {"name": "r²SCAN+U (U = 2.3 eV on Co)", "program": "dft", "known_error": "On oxides and halides with a U in our tests, it told rightly whether a magnet has a net moment or is an antiferromagnet in 158 of 184, missed measured ordered moments by 0.3 μB on average, and gave an order to 10 of 11 that really have none."}, "notes": ["The moments are spins alone, and a site's is that within a sphere whose radius is about 0.4 of its atom's shortest bond.", "A label such as O1 counts that element's sites, in the structure's order.", "The values with spin–orbit coupling rest on a further run, with no atom moved and the spins started along c. All the others leave it out. A small change in an actinide's spin doesn't show that the coupling matters little.", "A partly filled 5f shell has several states in r²SCAN, and a calculation can end in one that is up to 0.1 eV per atom above the lowest, with another gap and another ranking of the magnetic orders.", "The moments on neptunium are the spins alone, without the orbital moment, which opposes the spin and is usually as large or larger. The real moments on neptunium, and their order, may be quite different, or they may vanish.", "r²SCAN puts the filled 5f levels of neptunium too high and the empty ones too low, so the real gap may be much wider than r²SCAN's, as it was by 1.5 to 2 eV in our tests of three dioxides.", "With spin–orbit coupling a gap in r²SCAN+U is usually too narrow, so it needn't be nearer the real one than the gap without."], "caution": "Some of these results are doubtful; see the notes after them.", "structure": {"cell": {"a": 7.023, "b": 9.612, "c": 7.921, "beta": 114.33}, "sites": [["Sr", "4e", 0, 0.3306, 0.25], ["Co", "4e", 0, 0.6874, 0.25], ["Np", "4a", 0, 0, 0], ["O", "4e", 0, 0.0748, 0.25], ["O", "8f", 0.0975, 0.199, 0.598], ["O", "8f", 0.1968, 0.4488, 0.9134]], "relaxed_in": "r²SCAN+U (U = 2.3 eV on Co)", "starting_structure": "a calculated one from the Alexandria database"}, "values": {"magnetic_order": "ferromagnetic", "kind_of_order_is_decided_in_this_method": true, "net_moment_μB_per_formula_unit": 4.0, "magnetisation_T": 0.38, "site_moments_μB": {"Co": 2.45, "Np": 1.06, "O1": -0.04}, "with_spin_orbit": {"sizes_of_spin_moments_μB": {"Co": 2.45, "Np": 0.98}, "net_spin_moment_μB_per_formula_unit": 3.94}, "without_it_on_the_same_k_points": {"sizes_of_spin_moments_μB": {"Co": 2.45, "Np": 1.06}, "net_spin_moment_μB_per_formula_unit": 4.0}, "list_of_orders": [{"order": "parallel spins", "energy_meV_per_magnetic_atom": 0}, {"order": "spins opposed in half of the Co–Np pairs at 3.60 Å, none at 3.71 Å, all of the Np–Np pairs at 3.96 Å and half of the Co–Co pairs at 4.24 Å", "energy_meV_per_magnetic_atom": 0.6}, {"order": "spins opposed in all of the Co–Np pairs at 3.60 Å, none at 3.71 Å, none of the Np–Np pairs at 3.96 Å and all of the Co–Co pairs at 4.24 Å", "energy_meV_per_magnetic_atom": 3.9}, {"order": "Co opposed to Np (spins opposed in all of the Co–Np pairs at 3.60 Å, all at 3.71 Å, none of the Np–Np pairs at 3.96 Å and none of the Co–Co pairs at 4.24 Å)", "energy_meV_per_magnetic_atom": 23}]}, "ground_state": {"method": "r²SCAN+U", "program": "dft", "energy_above_hull_meV_per_atom": 46}, "notes_on_the_results": {"notes": ["By their coarse meshes of k-points, the list's energies can be several meV off.", "The pairs that O bridges at over 140° are Np–O–Np at 3.96 Å (140°).", "This is the lowest state found from 13 collinear starts. The list's distances and energies, per Co or Np atom, are from rougher runs with fewer k-points, on the structure relaxed from parallel spins. With the full k-points, and relaxed only where that promised a gain, the best other state lies 0.6 meV per Co or Np atom higher. The list leaves out further states, from +7.6 up.", "The electrons with a U may settle in several states, and this is the lowest that a search found in this cell."]}}